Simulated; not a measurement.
{"formula": "Ba6Rh2AsBr3", "space_group": "C2/m", "property": "spin–orbit splittings at the band edges", "method": {"name": "r²SCAN with spin–orbit coupling", "program": "dft", "known_error": "In our tests on 11 semiconductors with no atom heavier than tellurium, r²SCAN's split-off energies were typically 5% under the measured ones (in Carrier and Wei, arXiv:cond-mat/0403409), while its gaps are usually too narrow, and its spin splittings have had only one test against measurement (Sakano et al., arXiv:1205.3005)."}, "notes": ["The bands, and so the gap, were made self-consistent with spin–orbit coupling, with no atom moved.", "The crystal has an inversion, which with time reversal keeps every level twofold, so no band's spins are split.", "Coordinates of k are in the reciprocal axes of the conventional cell.", "The remaining notes are on the crystal's structure and ground state.", "In our tests on compounds of Rh, Ir, Pd, Pt or Au with oxygen or a halogen, the gap in r²SCAN+rVV10 was typically 30 to 50% narrower than HSE06's, which may itself be too wide."], "structure": {"cell": {"a": 7.923, "b": 13.724, "c": 8.273, "beta": 108.65}, "sites": [["Ba", "4i", 0.2747, 0, 0.7894], ["Ba", "8j", 0.2428, 0.1726, 0.2106], ["Rh", "4g", 0, 0.333, 0], ["As", "2a", 0, 0, 0], ["Br", "2d", 0, 0.5, 0.5], ["Br", "4h", 0, 0.1642, 0.5]], "relaxed_in": "r²SCAN+rVV10", "starting_structure": "a calculated one from the Alexandria database"}, "values": {"r²SCAN_gap_without_the_coupling_eV": 1.18, "r²SCAN_gap_with_the_coupling_eV": 1.18, "valence_top_at": "near k = (0.08, 0, −0.25)", "conduction_bottom_at": "zone-boundary point k = (0, 0, 0.5)", "valence_spin_splitting_meV": 0, "valence_spin_splitting_coefficient_α_eV_Å": 0, "conduction_spin_splitting_meV": 0, "conduction_spin_splitting_coefficient_α_eV_Å": 0}, "ground_state": {"method": "r²SCAN+rVV10", "program": "dft", "energy_above_hull_meV_per_atom": 2, "magnetic_order": "none"}, "notes_on_the_results": {"notes": ["Without the coupling, neither edge is a threefold level that lies clear of the other bands, so no split-off energy is given."]}, "run_times": {"this_property": ["r²SCAN single point, 2 runs (12 atoms): 16 s (3×3×3 k-mesh) and 35 s (100 k-points) on 4 vCPUs (Intel Xeon).", "r²SCAN single point with band energies (12 atoms, 3×3×3 k-mesh, bands at 80 k-points): 9 s on 16 vCPUs (AMD EPYC).", "r²SCAN single point with band energies, 2 runs (12 atoms, 3×3×3 k-mesh): 22 s (bands at 25 k-points) and 22 s (bands at 22 k-points) on 4 vCPUs (Intel Xeon).", "r²SCAN+SOC single point with band energies (12 atoms, 3×3×3 k-mesh, with a search for the band edges over many further k-points): 15 s on 16 vCPUs (AMD EPYC).", "Together these used 13 vCPU-minutes."]}}